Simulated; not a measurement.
{"material": "amorphous Si₉₃Zr₇ oxynitride with 20% N", "nominal_atomic_percent": {"N": 12.9, "O": 51.61, "Si": 33.0, "Zr": 2.48}, "how_its_cells_were_made": "The learned potential PET-MAD-S 1.6 cooled 6 melts of about 99 atoms (starting temperature 4200 to 4500 K) at 92 to 99 K/ps, with its pressure corrected to DFT's, to 45% of their starting temperature, and then to 300 K in a few ps. VASP, in r²SCAN+rVV10 without spin, then relaxed each glass's atoms and volume at 0 K. Springs kept the hot anions from pairing. So fast a quench leaves more disorder than a real glass has, and the composition may really crystallise or unmix.", "cell": "Number 1 of 6. One cell's values scatter about the glass's.", "atoms_in_the_cell": {"N": 12, "O": 50, "Si": 32, "Zr": 2}, "structure": {"method": "A learned potential's quench, last relaxed in r²SCAN+rVV10 by our DFT code.", "cubic_cell_side_angstrom": 11.057, "positions_angstrom": {"N": [[10.79, 6.98, 9.49], [2.94, 10.72, 8.14], [5.35, 0.82, 3.3], [6.71, 5.4, 1.45], [4.41, 4.52, 0.62], [8.48, 5.4, 9.11], [4.01, 1.55, 1.09], [6.15, 1.25, 5.58], [1.89, 3.35, 0.73], [2.76, 4.57, 4.14], [1.62, 0.23, 5.7], [9.95, 10.56, 5.88]], "O": [[0.43, 0.58, 8.13], [9.32, 8.98, 3.57], [4.52, 7.23, 0.66], [0.83, 7.67, 0.47], [1.25, 2.22, 3.87], [4.77, 6.28, 3.24], [10.85, 5.05, 0.44], [0.13, 4.75, 8.1], [4.13, 10.7, 5.59], [6.57, 6.03, 7.17], [8.37, 1.15, 4.27], [7.68, 2.62, 1.5], [10.46, 1.89, 6.03], [6.21, 2.96, 10.44], [5.58, 9.61, 8.35], [7.5, 7.89, 8.73], [7.31, 3.67, 6.25], [2.53, 7.32, 4.07], [4.47, 9.8, 1.66], [6.16, 8.79, 10.8], [3.74, 9.43, 10.27], [10.4, 2.56, 1.55], [0.34, 4.27, 5.42], [5.1, 0.6, 9.69], [2.59, 8.75, 6.31], [3.63, 2.68, 9.71], [0.22, 10.76, 3.52], [4.9, 4.62, 5.82], [7.01, 9.97, 4.09], [7.07, 7.64, 2.89], [6.97, 5.59, 4.46], [5.21, 3.59, 3.45], [1.43, 6.44, 6.31], [9.26, 0.54, 0.54], [9.08, 2.95, 10.46], [0.37, 8.47, 4.95], [6.11, 5.87, 9.92], [8.18, 1.36, 7.04], [0.82, 9.61, 9.64], [9.71, 9.04, 0.0], [2.8, 0.18, 3.17], [5.75, 2.45, 7.96], [3.68, 2.3, 5.18], [7.84, 10.32, 9.85], [2.13, 5.63, 10.4], [7.77, 9.81, 1.57], [2.47, 5.87, 1.85], [1.87, 0.86, 10.42], [0.41, 4.44, 2.85], [9.89, 6.26, 6.83]], "Si": [[7.14, 6.32, 8.66], [9.07, 2.1, 0.79], [0.67, 6.23, 10.75], [1.72, 7.74, 5.41], [10.46, 9.68, 4.48], [6.48, 5.02, 5.9], [5.16, 2.2, 9.44], [9.99, 5.87, 8.46], [7.81, 9.06, 3.02], [2.82, 10.34, 6.45], [2.79, 4.84, 0.62], [0.23, 5.38, 6.57], [5.39, 5.87, 0.4], [9.11, 1.0, 5.74], [6.83, 2.21, 6.77], [6.79, 9.19, 9.36], [2.8, 2.07, 11.03], [8.61, 10.18, 0.23], [1.48, 0.62, 4.0], [11.03, 8.46, 10.37], [4.68, 8.82, 0.38], [3.15, 6.05, 3.31], [0.18, 0.53, 6.54], [6.4, 6.16, 3.03], [1.2, 3.83, 4.11], [6.85, 0.52, 4.2], [4.63, 1.03, 4.93], [4.13, 0.26, 2.2], [4.33, 10.37, 9.06], [4.15, 3.79, 4.66], [1.52, 10.98, 9.13], [0.36, 3.79, 1.36]], "Zr": [[7.75, 4.32, 10.75], [5.56, 2.97, 1.63]]}}, "density": {"method": "The volume that VASP's r²SCAN+rVV10 gave after the learned potential's quench.", "known_error": "It was 4% from the measured density (root mean square) in 45 oxide glasses and dense films.", "g_per_cm3": 2.52}, "thermal_conductivity": {"method": "Calculated by the harmonic theory of Allen and Feldman, in r²SCAN+rVV10 without spin, by our plane-wave PAW DFT code. That relaxed the cell's atoms again at its volume, to 0.003 eV/Å, and found its force constants by perturbation theory, at 500 eV and Γ. They were interpolated to 4×4×4 wavevectors, with the long-ranged forces of the Born charges. A mode's diffusivity sums its couplings to the others by the heat flux, and we gave that sum's delta function a Gaussian's standard deviation of 1.6 meV, which is four spacings of the lower half of the modes. The modes have Bose–Einstein statistics, and the structure is frozen at every temperature. Anharmonicity, the long free paths of sound waves, any electrons' heat and a film's interfaces are left out.", "known_error": "It usually reads low, and it failed its check on films. For about 55 bulk oxide glasses at room temperature, it gave a median 0.8 of the measured value, and 0.65 to 1.1 for eight in ten. About a quarter of those were measured as diffusivities, which we multiplied by our own heat capacities. For 19 oxide and nitride films the median was 0.8 too, but that range was 0.5 to 1.6, and it predicted the changes between one laboratory's films no better than assuming none. In–Zn and In–Ga–Zn oxides read 0.45 to 0.75, and no oxide of Hf or Zr could be checked. Other temperatures are nearly unchecked, and the cold values can be much lower still, as Si₃N₄'s was at 100 K.", "at_300_k_w_per_m_k": 0.954, "along_x_y_and_z_at_300_k_w_per_m_k": [0.935, 1.03, 0.897], "by_temperature_w_per_m_k": {"100 K": 0.432, "150 K": 0.631, "200 K": 0.773, "250 K": 0.876, "300 K": 0.954, "400 K": 1.06, "500 K": 1.13, "600 K": 1.17}}, "dielectric_response": {"method": "Perturbation theory in r²SCAN+rVV10 by our DFT code, on a shifted 2×2×2 mesh, with the ions' part from the harmonic modes at Γ. One soft mode can dominate that part in a cell.", "known_error": "These weren't themselves checked against measurements. In 356 oxide cells both constants were a median 2% above those of a method in VASP, whose static constant erred by about 25% against measured oxides. That one was 1.6 to 1.8 times too high for five of nine films with much La or Zr, and only 0.4 to 0.6 of the four highest measured constants, those of Nb₂O₅, SrTa₂O₆, LaLuO₃ and a bismuth borate.", "electronic_dielectric_constant": 2.53, "static_dielectric_constant": 4.87, "mean_born_charges_e": {"N": -2.05, "O": -1.72, "Si": 3.2, "Zr": 3.92}}, "run_times": ["r²SCAN+rVV10 relaxation, perturbation theory with a field and Allen–Feldman sums in our DFT code (96 atoms): 386 s on 16 vCPUs (AMD EPYC)."]}